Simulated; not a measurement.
{"formula": "PbSe", "space_group": "P6_3/mmc", "property": "Bader charges", "method": {"name": "r²SCAN+rVV10, with Bader's analysis of the density", "program": "our DFT code", "known_error": "In our tests on over 100 crystals, our DFT code's and VASP's mean charges of an element differed by 0.01 e in the median, and by about 0.3 e at most, in perchlorates, where our DFT code's match a calculation with all the electrons."}, "notes": ["A Bader charge is not an oxidation state: in a salt it's usually smaller, and in an alloy it also counts how the atoms share the space.", "Our own script averages the atoms' charges, and gives any maximum of the density on a bond between two like atoms of a non-metal or metalloid to those atoms.", "The values leave out spin–orbit coupling.", "The remaining notes are on the crystal's structure and ground state.", "Without spin–orbit coupling, the gap in r²SCAN+rVV10 of a compound of Pb, Bi or Po can be far wider than the real one, as it is in PbTe and Bi₂Te₃.", "With spin–orbit coupling a gap in r²SCAN+rVV10 is usually too narrow, so it needn't be nearer the real one than the gap without."], "structure": {"cell": {"a": 4.196, "c": 7.605}, "sites": [["Pb", "2c", "1/3", "2/3", 0.25], ["Se", "2a", 0, 0, 0]], "relaxed_in": "r²SCAN+rVV10", "starting_structure": "a calculated one from the Alexandria database"}, "values": {"mean_charges_e": {"Pb": 0.93, "Se": -0.93}, "mean_basin_volumes_Å3": {"Pb": 26.6, "Se": 31.4}}, "ground_state": {"method": "r²SCAN+rVV10", "program": "our DFT code", "energy_above_hull_meV_per_atom": 96, "magnetic_order": "none"}, "notes_on_the_results": {"notes": ["The remaining notes are on the crystal's structure and ground state.", "The crystal lies 96 meV per atom above another structure of this formula, a measured one (COD 9011360) in space group Fm-3m."]}, "run_times": {"this_property": ["Our DFT code, r²SCAN+rVV10 single point with Bader charges (4 atoms, 405 k-points): 7 s on 4 vCPUs (AMD EPYC)."]}}